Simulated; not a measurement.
{"formula": "C8H16Ba2O14", "space_group": "P-1", "property": "lattice thermal conductivity", "of": {"temperature_K": 600}, "method": {"name": "the phonons' Boltzmann equation with three-phonon, four-phonon and isotope scattering, and wave-like tunnelling between branches, on forces from r²SCAN+rVV10", "program": "The DFT code, phono3py 4.13 and FourPhonon 1.3, with our own scripts for the force constants", "known_error": "In our tests near 300 K, some in PBEsol, crystals that were too anharmonic for this method or had imaginary modes came out at 0.3 to 4 times the measured value."}, "notes": ["An element's sites are numbered in the order in which the structure lists them.", "Wavevectors q are in the reciprocal axes of the conventional cell.", "The remaining notes are on the crystal's structure and ground state.", "The gap in r²SCAN+rVV10 is typically 20 to 30% too narrow, by our tests."], "caution": "Some of these results are doubtful; see the notes after them.", "structure": {"cell": {"a": 6.256, "b": 7.873, "c": 8.888, "alpha": 104.29, "beta": 103.46, "gamma": 106.18}, "sites": [["Ba", "2i", 0.1492, 0.2654, 0.4223], ["H", "2i", 0.1867, 0.7239, 0.9758], ["H", "2i", 0.1842, 0.145, 0.8334], ["H", "2i", 0.2215, 0.3791, 0.0557], ["H", "2i", 0.2353, 0.0638, 0.9746], ["H", "2i", 0.2734, 0.8965, 0.4221], ["H", "2i", 0.3704, 0.0398, 0.6004], ["H", "2i", 0.3884, 0.0173, 0.2026], ["H", "2i", 0.4497, 0.7764, 0.7615], ["C", "2i", 0.1107, 0.5715, 0.9376], ["C", "2i", 0.1605, 0.4967, 0.081], ["C", "2i", 0.1678, 0.4879, 0.7864], ["C", "2i", 0.3185, 0.6394, 0.2459], ["O", "2i", 0.1648, 0.027, 0.856], ["O", "2i", 0.1736, 0.5782, 0.6853], ["O", "2i", 0.1979, 0.334, 0.7606], ["O", "2i", 0.2232, 0.9589, 0.51], ["O", "2i", 0.3718, 0.8117, 0.2611], ["O", "2i", 0.3857, 0.1403, 0.2016], ["O", "2i", 0.3797, 0.5809, 0.3624]], "relaxed_in": "r²SCAN+rVV10", "starting_structure": "a measured one from the Crystallography Open Database"}, "values": {"conductivity_W_per_m_K": null}, "ground_state": {"method": "r²SCAN+rVV10", "program": "dft", "energy_above_hull_meV_per_atom": 88, "magnetic_order": "none"}, "notes_on_the_results": {"notes": ["The conductivity isn't settled, since the calculation gives its phonons a mean width of 48.0% of their frequencies, counting none as over 100%, which is too wide for the method, whose limit is 8%. That width may be the method's error, since the crystal has stiff bonds, with phonons up to 3596 cm⁻¹, and where such bonds swing, as in a molecular ion, this method can overstate four-phonon scattering. Without four-phonon scattering, whose calculated rates are unsure once they are so high, the mean width would be 7.7%. The fitted force constants give no imaginary phonon.", "The mesh of phonons is too coarse for it. The solution itself came to 2.02 W/(m K), as a mean over directions. That and the figures below may be far off, and count as no values. In our tests, crystals that were too anharmonic mostly came out at 0.4 to 0.9 times their measured conductivities, but CuI at 4 times. The force constants were fitted to the forces in 142 randomly displaced supercells, with Born charges found by perturbation theory with r²SCAN.", "By direction, the solution came to 1.28 W/(m K) along a, 2.71 along b and 1.92 along c, and its principal values are 1.25, 2.01 and 2.79. The lowest lies 12° from a. These values by direction aren't settled, since the mesh of phonons is too coarse for them.", "The heat capacity is 2.92 MJ/(m³ K). In displacements as large as classical thermal motion's, the cubic forces are 22% of the harmonic ones. The strongest bonds set that figure, which says little of a loosely held atom. Over all the modes, most of which carry little heat, the phonons' widths are on average 48.0% of their frequencies, and would be 7.7% without four-phonon scattering. Four-phonon collisions make 55% of the scattering of those that carry the heat.", "Half of the heat is carried by phonons below 41 cm⁻¹, and nine tenths below 140, in a spectrum that reaches 3596 and whose widest gap runs from 1695 to 3083. Half is carried by free paths of over 4.9 nm, in modes that hold 0.18% of the heat capacity. Half is carried by phonons that are faster than 2.4 km/s, and half by those that live longer than 1.5 ps. These medians follow whichever modes still carry the heat, so more scattering can raise them.", "By frequency, in steps of 25 cm⁻¹ from zero, the shares of the heat are 23, 52, 10, 2, 2, 1, 1, 1, 2 and 1%, with 4% above 250. By branch, counted from the lowest at each wavevector, the first 6 carry 17, 38, 28, 1, 1 and 0%, and the other 114 together 15%.", "These are the 8 modes with the largest shares of the heat on this mesh of 125 wavevectors, each with its number of equivalent wavevectors, its frequency, speed and lifetime, and their joint share: branch 3 at q = (0, 0, 1/5), ×2, 47 cm⁻¹, 5.2 km/s, 1.9 ps, 11.2%; branch 2 at q = (0, 0, 1/5), ×2, 20 cm⁻¹, 2.4 km/s, 7.7 ps, 9.4%; branch 3 at q = (0, 1/5, 0), ×2, 41 cm⁻¹, 4.0 km/s, 1.7 ps, 6.8%; branch 3 at q = (0, 1/5, −1/5), ×2, 50 cm⁻¹, 4.1 km/s, 1.3 ps, 5.4%; branch 1 at q = (0, 1/5, −1/5), ×2, 22 cm⁻¹, 2.4 km/s, 3.2 ps, 4.4%; branch 2 at q = (0, 1/5, 0), ×2, 28 cm⁻¹, 2.9 km/s, 2.0 ps, 4.2%; branch 2 at q = (0, 1/5, −1/5), ×2, 25 cm⁻¹, 2.8 km/s, 2.1 ps, 4.1%; branch 2 at q = (0, 1/5, 1/5), ×2, 36 cm⁻¹, 2.9 km/s, 2.4 ps, 3.9%. The modes nearest Γ also stand for the longer waves that the mesh misses, so their shares, and those of the lowest frequencies, depend on the mesh. The four-phonon rates are sampled at random, so the lifetime and share of a mode that is scattered mostly that way can be far off.", "It would be 15% higher without four-phonon scattering, the same with one isotope of each element, and the same by relaxation times, which treat every collision as resisting the flow. Tunnelling between modes gives 94% of it, or 1.9 W/(m K), which is left out of the shares of the heat above. In grains of 100 nm, whose walls scatter every phonon, it is 2.01 W/(m K), or 100% as much. That includes 1.9 W/(m K) of tunnelling, which was calculated again with the walls' scattering added to the modes' widths. Of the heat in those grains, tunnelling aside, half is carried below 41 cm⁻¹ and nine tenths below 151, and the lowest three branches carry 82%. Tunnelling isn't calculated again for the mean values without four-phonon scattering and with one isotope of each element, but is held at 1.9 W/(m K).", "By the fitted force constants, the lowest optical mode at Γ is 62 cm⁻¹, with 63% of its kinetic energy on O (45% on O1) and 24% on Ba; and the lowest mode of the waves that double the cell, at q = (0, 0, 1/2), is 28 cm⁻¹, with 52% of its kinetic energy on Ba and 39% on O (11% on O1). Under 40 cm⁻¹ the fit can be off by tens of cm⁻¹, and can hide a weak instability. A mode can be low because its atoms are heavy, so these shares needn't show which atom is held most loosely.", "At 600 K its phonons are strongly damped. Heat then also shifts their frequencies, which is left out, and can change the value by a third or more. The widths and the four-phonon share may be too high, and the conductivity too low, since the crystal has stiff bonds, with phonons up to 3596 cm⁻¹, and where such bonds swing, as in a molecular ion, this method can overstate four-phonon scattering. Hydrogen's zero-point motion is large, and its effect on the force constants is left out. In our test, r²SCAN gave LiH 1.5 times its measured conductivity, and NaH 3 times a pressed pellet's.", "A separate calculation of its harmonic spectrum, by frozen waves, found no imaginary mode at its own wavevectors."]}, "run_times": {"this_property": ["Drawing of randomly displaced supercells: 13 s on 4 vCPUs (AMD EPYC).", "r²SCAN+rVV10 single point, 146 runs: from 5 s (160 atoms, 2 k-points) to 42 s (200 atoms, 4 k-points) on 16 vCPUs, summing to 40 min.", "r²SCAN DFPT permittivity and Born charges with their ground state (40 atoms, 36 k-points, further k-points of its own for the field's response): 32 s on 16 vCPUs (Intel Xeon).", "phono3py and FourPhonon, phonon Boltzmann transport with three-phonon scattering and randomly sampled four-phonon processes, after a fit of force constants to given forces (40 atoms, 125 three-phonon q-points): 79 min on 16 vCPUs (Intel Xeon).", "Together these used 32 vCPU-hours."]}}